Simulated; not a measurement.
{"formula": "Ti5Si3", "space_group": "I4/mcm", "property": "magnetic ground state among collinear orders", "method": {"name": "r²SCAN", "program": "dft", "known_error": "On metals with no moment on V to Ni or in an f shell in our tests, it told rightly whether a magnet has a net moment or is an antiferromagnet in 4 of 7, gave moments to 7 of 18 that have no magnetic order, and made weak magnets' moments several times too large. Its competing phases and elements may have used one too. Put on one zero, their energies agreed within 0.13 meV per atom in nine of ten, but about one magnetic run in fifty ended in another state."}, "notes": ["The moments are spins alone, and a site's is that within a sphere whose radius is about 0.4 of its atom's shortest bond.", "A label such as Ti2 counts that element's sites, in the structure's order."], "caution": "Some of these results are doubtful; see the notes after them.", "structure": {"cell": {"a": 6.545, "c": 11.481}, "sites": [["Ti", "4c", 0, 0, 0], ["Ti", "16l", 0.1666, 0.6666, 0.1505], ["Si", "4a", 0, 0, 0.25], ["Si", "8h", 0.3706, 0.8706, 0]], "relaxed_in": "r²SCAN", "starting_structure": "a calculated one from the Alexandria database"}, "values": {"magnetic_order": "antiferromagnetic", "kind_of_order_is_decided_in_this_method": true, "net_moment_μB_per_formula_unit": 0.0, "site_moments_μB": {"Ti2": [0.43, -0.43]}, "list_of_orders": [{"order": "the ground state's order (spins opposed in none of the Ti2–Ti2 pairs at 3.06 Å, all at 3.15 Å and all at 3.45 Å)", "energy_meV_per_magnetic_atom": -15.9}, {"order": "spins opposed in all of the Ti2–Ti2 pairs at 3.06 Å, half at 3.15 Å and 2/5 at 3.45 Å (0.3 μB on Ti)", "energy_meV_per_magnetic_atom": -4.5}, {"order": "spins opposed in none of the Ti2–Ti2 pairs at 3.06 Å, all at 3.15 Å and 4/5 at 3.45 Å (0.3 μB on Ti)", "energy_meV_per_magnetic_atom": -2.4}, {"order": "spins opposed in none of the Ti2–Ti2 pairs at 3.06 Å, none at 3.15 Å and 1/5 at 3.45 Å (0.2 μB on Ti)", "energy_meV_per_magnetic_atom": 0.0}, {"order": "parallel spins (0.2 μB on Ti)", "energy_meV_per_magnetic_atom": 0}]}, "ground_state": {"method": "r²SCAN", "program": "dft", "energy_above_hull_meV_per_atom": 47}, "notes_on_the_results": {"notes": ["By their coarse meshes of k-points, the list's energies can be several meV off.", "The crystal lies 47 meV per atom above another structure of this formula, a measured one (COD 1541130) in space group P6_3/mcm.", "Spins are parallel out to 3.08 Å, and opposed in all of the Ti2–Ti2 pairs at 3.16 Å and in all at 3.45 Å. DFT often gives a metal weak moments that the real one lacks, so this one's may not be real.", "This is the lowest state found from 29 collinear starts. The list's distances and energies, per magnetic atom, are from rougher runs with fewer k-points, on the structure relaxed from parallel spins. With the two compared states relaxed and with the full k-points, this state lies 16.4 meV per magnetic atom below parallel spins. The list leaves out further states, from +4.8 up. The atoms that count as magnetic here are 4/5 of the Ti."]}}